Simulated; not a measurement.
{"formula": "CaYIr2Ge4", "space_group": "Immm", "property": "plasma frequency and Fermi velocity", "method": {"name": "r²SCAN", "program": "The DFT code and BoltzTraP2 26.3.1", "known_error": "In our tests on 28 metals, its plasma frequencies missed the measured ones by 13% in the median and were mostly too high, most of all in the magnets Fe and FeSn, at 1.7 and 2.6 times the measured."}, "notes": ["BoltzTraP2 interpolated the bands from 903 irreducible k-points. The sums over the Fermi surface are at 300 K, without spin–orbit coupling. The plasma frequency is Drude's, unscreened. All electrons are taken to have one mean free path λ, which isn't calculated. Correlations that make electrons heavier are left out."], "values": {"plasma_frequency_eV": 3.35, "rms_fermi_velocity_1e5_m_per_s": 5.17, "resistivity_times_mean_free_path_1e-16_ohm_m2": 24.5, "lowest_plasma_frequency_eV": 2.38, "highest_plasma_frequency_eV": 4.66, "resistivity_times_mean_free_path_along_best_axis_1e-16_ohm_m2": 14.0, "resistivity_times_mean_free_path_along_worst_axis_1e-16_ohm_m2": 40.0}, "structure": {"cell": {"a": 4.278, "b": 8.913, "c": 15.903}, "sites": [["Ca", "4i", 0, 0, 0.2059], ["Y", "4g", 0, 0.2452, 0], ["Ir", "8l", 0, 0.2496, 0.3565], ["Ge", "4i", 0, 0, 0.4216], ["Ge", "4j", 0.5, 0, 0.0775], ["Ge", "8l", 0, 0.3482, 0.2009]], "relaxed_in": "r²SCAN", "starting_structure": "a calculated one from the Open Quantum Materials Database"}, "ground_state": {"method": "r²SCAN", "program": "dft", "energy_above_hull_meV_per_atom": 28, "magnetic_order": "none"}, "notes_on_the_results": {"notes": ["The plasma frequency is 4.66 eV along a, 2.52 along b and 2.38 along c, with a root mean square of 3.35. On their own k-mesh, these sums have 0.30 states per eV and atom at the Fermi level.", "The resistivity times λ is 14.0 × 10⁻¹⁶ Ω m² along a, 38.3 along b and 40.0 along c, with a harmonic mean of 24.5."]}, "run_times": {"this_property": ["r²SCAN single point with band energies, 7 runs (16 atoms, 160 k-points): from 19 s (bands at 60 k-points) to 55 s (bands at 320 k-points) on 16 vCPUs (AMD EPYC), summing to 4.9 min.", "BoltzTraP2, band interpolation and Boltzmann transport, 4 runs (16 atoms, 8 bands): from 3 s (159 irreducible k-points) to 4 s (903 irreducible k-points) on 4 vCPUs (AMD EPYC), summing to 14 s.", "Together these used 79 vCPU-minutes."]}}